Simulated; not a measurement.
{"formula": "InAlSe3", "space_group": "C2/m", "property": "effective masses", "method": {"name": "r²SCAN+rVV10 without spin–orbit coupling or phonons, as the bare bands' conductivity masses, averaged over each edge's carriers at 300 K", "program": "The DFT code and BoltzTraP2 26.3.1", "known_error": "In our tests against HSE06 with spin–orbit coupling, r²SCAN's mean masses were 8% off for the electrons of 12 semiconductors and 13% off for the holes of nine, which were mostly too light."}, "notes": ["The layers lie in the ab plane.", "A carrier's mass is the harmonic mean over directions.", "The distance to the next band is the least at one k-point, among the states within 0.1 eV of the edge.", "Coordinates of k are in the reciprocal axes of the conventional cell.", "The remaining notes are on the crystal's structure and ground state.", "The gap in r²SCAN+rVV10 is typically 20 to 30% too narrow, by our tests."], "values": {"electron_mass_mₑ": 0.31, "electron_masses_by_direction_mₑ": {"at 10° from c": 0.26, "along b": 0.28, "at 10° from the normal to the bc plane": 0.42}, "electron_mass_within_layers_mₑ": 0.33, "electron_density_of_states_mass_mₑ": 0.31, "effective_density_of_conduction_states_at_300_K_per_cm3": 4.3e+18, "conduction_bottom_at": "Γ", "distance_to_the_next_conduction_band_eV": 0.23, "hole_mass_mₑ": 1.5, "hole_masses_by_direction_mₑ": {"at 14° from a": 0.69, "at 14° from the normal to the ab plane": 3.7, "along b": 4.2}, "hole_mass_within_layers_mₑ": 1.2, "hole_density_of_states_mass_mₑ": 4.3, "effective_density_of_valence_states_at_300_K_per_cm3": 2.2e+20, "valence_top_at": "near k = (0.1, 0.25, 0.21)", "distance_to_the_next_valence_band_eV": 0.21}, "structure": {"cell": {"a": 13.246, "b": 3.855, "c": 10.425, "beta": 94.45}, "sites": [["In", "4i", 0.155, 0, 0.3842], ["Al", "4i", 0.4202, 0, 0.2009], ["Se", "4i", 0.1427, 0, 0.9043], ["Se", "4i", 0.3576, 0, 0.4224], ["Se", "4i", 0.3964, 0, 0.7794]], "relaxed_in": "r²SCAN+rVV10", "starting_structure": "a calculated one from the Alexandria database"}, "ground_state": {"method": "r²SCAN+rVV10", "program": "dft", "energy_above_hull_meV_per_atom": 88, "magnetic_order": "none"}, "notes_on_the_results": {"notes": ["The remaining notes are on the crystal's structure and ground state.", "The crystal lies 88 meV per atom above another structure of this formula, one from the Materials Project in space group P6_1."]}, "run_times": {"this_property": ["r²SCAN+rVV10 single point with band energies, 5 runs (10 atoms, 40 k-points): from 9 s to 22 s (both of those: bands at 320 k-points) on 16 vCPUs, summing to 77 s.", "r²SCAN+rVV10 single point with band energies, 2 runs (10 atoms, 40 k-points): 16 s (bands at 1 k-point) and 31 s (bands at 25 k-points) on 4 vCPUs (Intel Xeon).", "BoltzTraP2, band interpolation and Boltzmann transport (10 atoms, 5 bands, 594 irreducible k-points): 31 s on 4 vCPUs (AMD EPYC).", "Together these used 26 vCPU-minutes."]}}